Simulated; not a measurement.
{"formula": "Hf3Cu4Si4", "space_group": "Immm", "property": "surface energy and work function", "of": {"face": "(1 0 0)", "termination": "Hf3Cu4Si4, with Hf3Cu4Si4 at 1.95 Å beneath it as cut"}, "method": {"name": "r²SCAN on a slab", "program": "dft", "known_error": "In our r²SCAN tests, work functions were 0.2 eV too low on average and up to 0.7 (37 faces of 16 crystals), and five elements' mean surface energies within 21% of measurement; compounds' are untested."}, "notes": ["The surface stress is rough: in our test on one face of a metal, it went from 0.8 to 1.9 N/m with the mesh and the thickness.", "The cut breaks 19.5 Hf–Cu (2.82 to 3.19 Å), 19.5 Hf–Si (2.76 to 2.85 Å), 9.8 Cu–Si (2.37 Å) and 4.9 Cu–Cu (2.93 Å) bonds per nm², for the two new faces together.", "The slab is bare and stoichiometric. A learned potential (PET-OMat) chose its cut and starting positions, from which r²SCAN relaxed it. A reconstruction may have been missed, and no other thickness was tried.", "The values leave out spin–orbit coupling."], "values": {"surface_energy_J_per_m2": 1.97, "work_function_eV": 4.65, "tensile_surface_stress_averaged_over_directions_N_per_m": 2.4, "outer_atoms_move_out_from_slab_middle_A": {"Hf": {"least": -0.27, "greatest": -0.13}, "Cu": -0.02, "Si": 0.12}}, "structure": {"cell": {"a": 3.896, "b": 6.33, "c": 12.944}, "sites": [["Hf", "2a", 0, 0, 0], ["Hf", "4j", 0.5, 0, 0.3758], ["Cu", "8l", 0, 0.3069, 0.3297], ["Si", "4h", 0, 0.1919, 0.5], ["Si", "4i", 0, 0, 0.2155]], "relaxed_in": "r²SCAN", "starting_structure": "a calculated one from the Materials Project", "slab": {"atoms": 66, "thickness_A": 11.7, "surface_cell": {"a": 6.33, "b": 12.94, "gamma": 90.0}}}, "ground_state": {"method": "r²SCAN", "program": "dft", "energy_above_hull_meV_per_atom": 2, "magnetic_order": "none"}, "run_times": {"this_property": ["The learned potential PET-OMat, first guess at the structure, which DFT may not use (11 atoms): 9 s on 4 vCPUs (AMD EPYC).", "The learned potential PET-OMat, screening and relaxations of candidate slabs, 3 runs (at most 112 atoms): from 43 s (1 face) to 5.1 min (13 faces) on 16 vCPUs (AMD EPYC), summing to 7.3 min.", "r²SCAN relaxation in a fixed cell, 4 runs (cell with vacuum): from 34 s (22 atoms, 60 k-points, 5 steps) to 99 s (55 atoms, 20 k-points, 6 steps) on 16 vCPUs (AMD EPYC), summing to 4.6 min.", "r²SCAN single point, 8 runs: from 35 s (22 atoms, 126 k-points, cell with vacuum) to 2.1 min (55 atoms, 48 k-points, cell with vacuum) on 16 vCPUs (AMD EPYC), summing to 11 min.", "Together these used 6.0 vCPU-hours.", "These runs were for 4 cuts of its faces together."]}}